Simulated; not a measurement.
{"formula": "RbNiRhS3", "space_group": "P2_1/m", "property": "refractive index and optical absorption", "method": {"name": "r²SCAN by independent particles, moved to HSE06's gap, without excitons, local fields, phonons or spin–orbit coupling", "program": "dft", "known_error": "We have no test on magnets, and in our tests on 54 other crystals with direct gaps over 1.2 eV, it missed the refractive index measured below the gap by 3% on average."}, "notes": ["HSE06 can open a false gap in a magnetic chalcogenide, pnictide or intermetallic compound of V, Cr, Fe, Co or Ni that is really a metal, or make a real gap far too wide: in one of our tests three times the measured one.", "The onsets share the error of HSE06's gap. In our tests on 44 magnetic insulators of 3d metals, HSE06 missed the measured gap, mostly an edge of absorption, by 0.7 eV on average, and was usually too wide.", "Coordinates of k are in the reciprocal axes of the conventional cell.", "The remaining notes are on the crystal's structure and ground state.", "r²SCAN's large moments can open a gap in a chalcogenide or pnictide of Fe, Co or Ni that is really a metal, as FeSe is, though a real gap may also be over twice as wide.", "r²SCAN can choose the wrong magnetic order, or give one to a crystal that really has none."], "caution": "Some of these results are doubtful; see the notes after them.", "structure": {"cell": {"a": 8.309, "b": 3.646, "c": 9.308, "beta": 115.91}, "sites": [["Rb", "2e", 0.2395, 0.25, 0.2602], ["Ni", "2e", 0.09, 0.25, 0.6158], ["Rh", "2e", 0.6777, 0.25, 0.1525], ["S", "2e", 0.1325, 0.25, 0.8642], ["S", "2e", 0.5184, 0.25, 0.8698], ["S", "2e", 0.7922, 0.25, 0.4461]], "relaxed_in": "r²SCAN", "starting_structure": "a calculated one from the Alexandria database"}, "values": {"refractive_index_at_long_wavelengths": 2.83, "electronic_permittivity": 8.01, "refractive_index_at_589_nm": 3.74, "refractive_index_at_589_nm_by_polarisation": {"at 18° from a": 2.63, "along b": 3.99, "at 44° from c": 4.37}, "birefringence_at_long_wavelengths": 0.737, "birefringence_at_589_nm": 1.736, "abbe_number": null, "onset_of_direct_absorption_at_1_per_μm_eV": 2.07, "onset_above_band_gap_eV": 0.33, "onset_of_direct_absorption_at_10_per_μm_eV": 2.25, "direct_absorption_at_589_nm_per_μm": 3.3, "efficiency_of_an_ideal_solar_cell_0.5_μm_thick_by_direct_absorption_percent": 17.0}, "ground_state": {"method": "r²SCAN", "program": "dft", "energy_above_hull_meV_per_atom": 50, "magnetic_order": "antiferromagnetic"}, "notes_on_the_results": {"notes": ["Every transition is moved up by 1.38 eV, which makes the least direct gap 2.07 eV, as in HSE06. The band gap in HSE06 is 1.74 eV, and without phonons nothing is absorbed between the two.", "The transition across r²SCAN's least direct gap, at the zone-boundary point k = (0.5, 0, −0.5), is weak: its Kane energy 2|p|²/m is 0.03 eV, as a mean over polarisations. No transition at that point up to 3.0 eV higher has a mean Kane energy of 1 eV.", "Some polarisation reaches 1 per μm at 2.07 eV, and at 2.20 eV all of them do, a spread of 0.13 eV. The first polarisation lies along b and the last at 7° from a, 90° apart.", "Up to 9 eV, the mean ε₂, smoothed by 0.1 eV, has peaks of 7.0 at 2.6 eV, 11 at 3.7 eV and 5.2 at 7.7 eV.", "Light of 589 nm lies above the direct gap, so the index there is the real part of a complex one, which we haven't tested and which can change fast with the wavelength. The mean index rises by 0.0984 from 656 to 486 nm, for an Abbe number of 27.9, which doesn't count, since the crystal absorbs at or near those wavelengths.", "Sunlight (AM1.5G) offers 21.3 mA/cm² above the band gap of 1.74 eV, of which a film 500 nm thick on a mirror, with no reflection at its front, absorbs 12.9 by direct transitions. With only the radiative loss of a perfect absorber with that gap, a film's efficiency would be 17.0%. With so indirect a gap a real film also absorbs with a phonon's help, as silicon does, and could be far more efficient. That is as uncertain as the absorption near the edge.", "The shift exceeds the gap that it corrects, so the strength of the absorption near the edge is uncertain. Where that absorption is strong, the index is uncertain too, even at long wavelengths. In a magnet one shift for all transitions is crude, and those within an ion's own shell, which colour many such crystals, are missing."]}, "run_times": {"this_property": ["HSE06 single point with band energies (12 atoms, 36 k-points, bands at 6 k-points, spin-polarised): 1.7 min on 16 vCPUs (Intel Xeon).", "r²SCAN single point with independent-particle optics (12 atoms, 168 k-points, 84-point k-mesh for the optics, 131 bands, k·p interpolation between the k-points, spin-polarised): 41 s on 16 vCPUs (AMD EPYC).", "r²SCAN single point with independent-particle optics (12 atoms, 168 k-points, 1 k-point for the optics, 38 empty bands, spin-polarised): 88 s on 16 vCPUs (Intel Xeon).", "Together these used 62 vCPU-minutes."]}}